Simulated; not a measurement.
{"property": "binding of a point defect to a dislocation", "host": "ZnO", "host_structure": "wurtzite", "dislocation": "threading screw (c-type) dislocation", "burgers_vector": "[0001], 5.21 Å long", "line": "[0001]", "form": "a bonding from a further search", "defect": "Hg in place of Zn", "series": ["Substitutes for Zn, and its vacancy, at the threading screw (c-type) dislocation in ZnO, by defect", "Hg in place of Zn at the dislocations of ZnO, by dislocation"], "definition": "The defect's energy in the perfect crystal less that at its best place found at the core, each over the same cell without it, so that a positive value means attraction. The defect is defined by the atoms added and removed, and may take any shape. The main value has the Fermi level at the middle of each method's own gap, and on each side the charge that HSE06 makes stable there, among those found. The cores' own bands keep their filling.", "cell": "A periodic cell of 672 atoms, 10.4 Å long along the line, has two straight dislocations of opposite sign. Each lies 19 Å from the nearest other, and the cell was strained to cancel its mean stress, except along the line. One dislocation takes the defect.", "method": "Plane-wave PAW DFT in our DFT code, at 0 K, with no vibrations or spin–orbit coupling. Every run has a cutoff of 330 eV (the middle of its fade, and below the program's default for many elements) and Gaussian smearing of 0.01 eV. r²SCAN relaxed the structures, at its own lattice. The values in HSE06 and a dielectric-dependent r²SCAN hybrid (23.0% exact exchange, which is 1/ε∞ in r²SCAN) are single points on those. Each supercell's energy follows our DFT code's search for lower electronic states, magnetic ones included. The reference is a perfect supercell of 672 atoms with the same length along the line. Forces are under 0.02 eV/Å, at the k-point (¼, ¼, ¼). Charged cells have Kumagai and Oba's correction, with r²SCAN's static permittivity (a mean of 9.1), and the two cells are aligned by the potential at the atoms farthest from the cores. A charge counts only where our own test finds its carriers bound to the defect, and not spread through the cell or along a core. A carrier that only a hybrid's own relaxation would trap is missed.", "search": "At the core the learned potential PET-MAD made 62 relaxations, from unlike sites and from random leaps. At each charge of the main search another learned potential relaxed 42 starts. DFT relaxed 15 structures: the lowest of those and some sites picked for their strain or bonding, and at other charges its own lowest. The perfect crystal was searched likewise, with 3 in DFT.", "known_errors": "This kind of calculation missed its small check against measurements. In Si, r²SCAN binds neutral O 44% and neutral B 90% more strongly than measured, and neutral Au 53% more weakly, though measurements average over sites. A weaker check of sites, mostly against images of nitride alloys, passed with 9 of 10: in eight cases in GaN, AlN and diamond (four from one experiment) r²SCAN puts the solute on the observed side of the core, as its size alone would, and in GaN it picks the dislocation that gathers more Al, but not the one that gathers more Mg. Binding energies in other hosts, and the charge levels, are unchecked. In 15 repeats, a cell with 1.8 times the atoms changed r²SCAN's binding by 0.025 eV (3%) on average, and by up to 0.08 eV (20%) for a charged dopant in GaAs. In 5, a longer line changed it by 0.016 eV (1%) on average. In 29 random cases, two searches from different seeds, one twice as wide and neither with exchanges of atoms, gave main values within 0.05 eV in 25. For a vacancy and an interstitial in SiC they differed by 0.6 and 0.7 eV (19 and 66%). In 6 cases the energy at some charge differed by over 0.1 eV, so the other charges and the levels are less sure. On 67 bindings in 14 semiconductors, r²SCAN in VASP differed by 0.024 eV (2%) on average, and at most by 0.18 eV (43%), for Cu in InP. That leaves out five in which VASP ended in another spin state, and those in which it gave no value. In 58 tests of r²SCAN, PBEsol and RPBE on small cells, these settings gave forces within 0.5% of those at 600 eV with the default cores.", "charge": {"at_the_core": 0, "in_the_perfect_crystal": 0}, "binding_energy_eV": {"r²SCAN": 1.27, "HSE06": 1.23, "dielectric-dependent r²SCAN hybrid": 1.3}, "agreement": "All find attraction. They span 0.07 eV, or 6% of their mean size.", "by_charge": {"+2": {"r²SCAN at the core": "4 O + 1 Zn at 2.20–2.72 Å, 0.0 μB, but not stable while the clean core is neutral, so the core itself may hold these carriers", "r²SCAN in the perfect crystal": "leaves holes in a band"}, "+1": {"r²SCAN at the core": "5 O at 2.29–2.58 Å, 1.0 μB, but not stable while the clean core is neutral, so the core itself may hold these carriers", "r²SCAN in the perfect crystal": "not calculated"}, "0": {"r²SCAN at the core": "5 O at 2.32–2.49 Å, 0.0 μB", "r²SCAN in the perfect crystal": "4 O at 2.23–2.24 Å, 0.0 μB", "binding_eV": {"r²SCAN": 1.27, "HSE06": 1.23}}, "−1": {"r²SCAN at the core": "4 O + 3 Zn at 2.26–2.77 Å, 1.0 μB, but not stable while the clean core is neutral, so the core itself may hold these carriers", "r²SCAN in the perfect crystal": "not calculated"}, "−2": {"r²SCAN at the core": "4 O + 3 Zn at 2.30–2.82 Å, 0.0 μB, but not stable while the clean core is neutral, so the core itself may hold these carriers", "r²SCAN in the perfect crystal": "leaves electrons in a band"}}, "charge_levels": {"about": "Transitions between the charges that count, in eV above the perfect crystal's valence edge, so with no shallow, hydrogen-like ones. HSE06 has only the charges that r²SCAN makes stable in or near its gap, at the core or in the crystal. The core's are given only within the window in which the clean core stays neutral, as judged by the clean array's bands and by opening or forming a bond to trap two carriers, with like trials of one. Here it's narrowed by a deeper trap, which separate runs found by relaxing a guest's charged form without the guest.", "r²SCAN": {"crystal's_gap": 1.26, "in_the_perfect_crystal": "none found", "window": [0.1, 1.17], "at_the_core": "none found", "binding_eV_with_the_Fermi_level_at_the_window's_ends": [1.27, 1.27]}, "HSE06": {"crystal's_gap": 2.54, "in_the_perfect_crystal": "none found", "window": [0.81, 2.42], "at_the_core": "none found", "binding_eV_with_the_Fermi_level_at_the_window's_ends": [1.23, 1.23]}}, "by_place": {"about": "r²SCAN's binding at each unlike place that it relaxed, with the charge 0 there and in the perfect crystal.", "columns": ["x from the core's middle (Å)", "y", "the clean site's volume (% over the crystal's)", "nearest atoms", "binding (eV)"], "rows": [[0.9, -1.5, 7.7, "5 O at 2.32–2.49 Å", 1.27], [0.1, -0.2, 3.2, "4 O + 2 Zn at 2.26–2.76 Å", 0.7], [-0.2, -0.8, 8.8, "4 O + 2 Zn at 2.23–2.66 Å", 0.7], [9.7, 10.3, 0.0, "4 O at 2.22–2.25 Å", 0.01, "between the dislocations"], [-2.2, 2.3, -9.1, "4 O at 2.09–2.36 Å", -0.18]]}, "structures_in_r²SCAN": {"about": "Of the main states. Atoms are given in Å from the guest, with z along the line, and at the core y normal to {1-100}. The crystal's nearest neighbours are 1.97 Å apart. A Löwdin charge depends on its basis, and suits only a comparison of the two places.", "clean_core": {"period_ang": 10.42, "in_10.42_ang_of_line": {"rings_of_3_4_5_or_7_atoms": {"4": 4}, "atoms_without_their_four_usual_neighbours": {"O bonded to 3 Zn": 2, "Zn bonded to 3 O": 2}}, "shortest_and_longest_bonds_ang": {"Zn–O": [1.87, 2.15]}, "least_and_greatest_bond_angle_deg": [79, 162]}, "at_the_core": {"ang_from_the_core's_middle": 1.8, "clean_site's_Voronoi_volume_percent_over_the_crystal's": 7.7, "clean_site's_neighbours": {"O": 4}, "electron's_potential_energy_at_the_clean_site_over_the_far_atoms'_eV": -0.58, "nearest_atoms": "5 O at 2.32–2.49 Å", "ang_off_its_site": 0.36, "host_atoms_that_moved_over_0.3_bonds": 0, "Lowdin_charge_e": 1.25, "moment_added_to_the_cell_muB": 0.0, "atoms": ["Hg 0.00 0.00 0.00", "O -1.22 0.50 -1.91", "O 2.25 0.73 -0.03", "O 0.77 -0.16 2.25", "O 0.68 -2.18 -0.84", "O -2.38 -0.40 0.63", "Zn 2.16 0.52 -2.03", "O -1.07 2.83 -0.44", "Zn -2.83 -0.42 -1.31", "Zn 0.67 -2.15 2.35", "Zn -1.01 -3.11 -0.56", "Zn -0.34 0.98 3.21", "O 0.92 -0.45 -3.25", "O -0.82 -3.09 1.43", "Zn 2.35 2.38 1.08", "Zn -1.39 2.33 -2.24"]}, "in_the_perfect_crystal": {"nearest_atoms": "4 O at 2.23–2.24 Å", "ang_off_its_site": 0.01, "host_atoms_that_moved_over_0.3_bonds": 0, "Lowdin_charge_e": 1.27, "moment_added_to_the_cell_muB": 0.0, "relaxation_volume_from_the_cell's_pressure_ang3": 9.3, "atoms": ["Hg 0.00 0.00 0.00", "O 0.00 2.11 -0.73", "O 1.82 -1.06 -0.72", "O -1.82 -1.06 -0.72", "O 0.00 -0.01 2.24", "O 0.00 0.00 -3.23", "Zn 0.00 1.91 2.65", "Zn 1.66 -0.96 2.65", "Zn -1.66 -0.97 2.65", "Zn 0.00 1.89 -2.68", "Zn -1.64 -0.95 -2.68", "Zn 1.64 -0.95 -2.68", "Zn -1.65 2.86 -0.01", "Zn 1.65 2.86 -0.01", "Zn 3.30 0.00 -0.01", "Zn -3.30 0.00 -0.01", "Zn 1.65 -2.87 -0.01", "Zn -1.65 -2.87 -0.01"]}}, "run_times": ["r²SCAN relaxation of the host alone in the dipole's cell, with a search for lower electronic states, in our DFT code (672 atoms): 1,068 s on 32 vCPUs (AMD EPYC).", "a search of a defect's sites and shapes, with the learned potential PET-MAD, 2 runs (672 atoms): 157 to 255 s each on 16 vCPUs (Intel Xeon).", "r²SCAN relaxation of the defect in the dipole's cell, with a search for lower electronic states, in our DFT code, 15 runs (672 atoms): 38 to 328 s each on one H100.", "relaxations with a learned potential, and not DFT, 8 runs (672 atoms): 5 to 26 s each on one shared H100.", "r²SCAN relaxation of the host after the guest has left, in the dipole's cell, with a search for lower electronic states, in our DFT code, 5 runs (672 atoms): 42 to 58 s each on one H100.", "HSE06 single point of the defect in the dipole's cell, with a search for lower electronic states, in our DFT code, 4 runs (672 atoms): 85 to 105 s each on one H100.", "HSE06 single point of the host alone in the dipole's cell, with a search for lower electronic states, in our DFT code (672 atoms): 81 s on one H200.", "r²SCAN relaxation of carriers that the clean core traps, in the dipole's cell, with a search for lower electronic states, in our DFT code, 2 runs (672 atoms): 901 to 4,729 s each on 32 vCPUs (AMD EPYC).", "r²SCAN relaxation of carriers that the clean core traps, in the dipole's cell, with a search for lower electronic states, in our DFT code, 7 runs (672 atoms): 38 to 135 s each on one H100.", "HSE06 single point of carriers that the clean core traps, in the dipole's cell, with a search for lower electronic states, in our DFT code (672 atoms): 85 s on one H100.", "dielectric-dependent r²SCAN hybrid single point of the defect in the dipole's cell, with a search for lower electronic states, in our DFT code (672 atoms): 114 s on one H100.", "dielectric-dependent r²SCAN hybrid single point of the host alone in the dipole's cell, with a search for lower electronic states, in our DFT code (672 atoms): 113 s on one H100.", "r²SCAN relaxation of the host alone in the perfect supercell, with a search for lower electronic states, in our DFT code (672 atoms): 620 s on 32 vCPUs (AMD EPYC).", "r²SCAN relaxation of the defect in the perfect supercell, with a search for lower electronic states, in our DFT code, 3 runs (672 atoms): 38 to 45 s each on one H100.", "HSE06 single point of the defect in the perfect supercell, with a search for lower electronic states, in our DFT code (672 atoms): 85 s on one H100.", "HSE06 single point of the host alone in the perfect supercell, with a search for lower electronic states, in our DFT code (672 atoms): 86 s on one H200.", "dielectric-dependent r²SCAN hybrid single point of the defect in the perfect supercell, with a search for lower electronic states, in our DFT code (672 atoms): 113 s on one H100.", "dielectric-dependent r²SCAN hybrid single point of the host alone in the perfect supercell, with a search for lower electronic states, in our DFT code (672 atoms): 106 s on one H200."]}